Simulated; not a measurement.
{"formula": "NbSb3(PO4)6", "space_group": "R3", "property": "Bader charges", "method": {"name": "r²SCAN, with Bader's analysis of the density", "program": "our DFT code", "known_error": "In our tests on over 100 crystals, our DFT code's and VASP's mean charges of an element differed by 0.01 e in the median, and by about 0.3 e at most, in perchlorates, where our DFT code's match a calculation with all the electrons."}, "notes": ["Sites are numbered by element in the order of the structure's list, and are given only where an element's atoms differ by 0.05 e or more.", "A Bader charge is not an oxidation state: in a salt it's usually smaller, and in an alloy it also counts how the atoms share the space.", "Our own script averages the atoms' charges, and gives any maximum of the density on a bond between two like atoms of a non-metal or metalloid to those atoms.", "The values leave out spin–orbit coupling.", "The remaining notes are on the crystal's structure and ground state.", "The gap in r²SCAN is typically 20 to 30% too narrow, by our tests."], "structure": {"cell": {"a": 8.567, "c": 22.251}, "sites": [["Nb", "3a", 0, 0, -0.0004], ["Sb", "3a", 0, 0, 0.2147], ["Sb", "3a", 0, 0, 0.4988], ["Sb", "3a", 0, 0, 0.7181], ["P", "9b", 0.0528, 0.6769, 0.2777], ["P", "9b", 0.0801, 0.3839, 0.7778], ["O", "9b", 0.0029, 0.1783, 0.7737], ["O", "9b", 0.0306, 0.8177, 0.9551], ["O", "9b", 0.0657, 0.8452, 0.5613], ["O", "9b", 0.0824, 0.8686, 0.2663], ["O", "9b", 0.1583, 0.7005, 0.3369], ["O", "9b", 0.1628, 0.3944, 0.1184], ["O", "9b", 0.1883, 0.4648, 0.7198], ["O", "9b", 0.2131, 0.4462, 0.8322]], "relaxed_in": "r²SCAN", "starting_structure": "a calculated one from the Alexandria database"}, "values": {"mean_charges_e": {"Nb": 3.01, "Sb": 2.94, "P": 3.9, "O": -1.47}, "charges_of_unlike_sites_e": {"Sb1": 3.27, "Sb2": 2.27, "Sb3": 3.29, "O1": -1.46, "O2": -1.42, "O3": -1.52, "O4": -1.46, "O5": -1.47, "O6": -1.52, "O7": -1.44, "O8": -1.46}, "mean_basin_volumes_Å3": {"Nb": 9.0, "Sb": 11.0, "P": 2.8, "O": 16.2}}, "ground_state": {"method": "r²SCAN", "program": "our DFT code", "energy_above_hull_meV_per_atom": 2, "magnetic_order": "none"}, "notes_on_the_results": {"notes": ["The basins leave out 5% of the cell, where the density is under 0.001 electrons per bohr³."]}, "run_times": {"this_property": ["Our DFT code, r²SCAN single point with Bader charges (34 atoms, 98 k-points): 24 s on 16 vCPUs (AMD EPYC)."]}}